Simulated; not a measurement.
{"formula": "NaBaBS3", "space_group": "C2/m", "property": "relaxed structure and formation energy", "method": {"name": "r²SCAN", "program": "dft", "known_error": "On compounds other than oxides and halides in our tests, it missed measured formation enthalpies by 0.06 eV per atom and volumes by 1.6% on average. Its competing phases and elements may have used any of our builds. Put on one zero, their energies agreed within 0.13 meV per atom in nine of ten, but about one magnetic run in fifty ended in another state."}, "notes": ["A learned potential took the relaxation's first steps, and DFT finished it. No distortion of lower symmetry was looked for, except any that an order of spins or orbitals brings, so the crystal may be unstable against one.", "The hull is built from a list of measured and predicted phases of these elements, in the same method. Most of those were relaxed by a learned potential and then loosely by DFT, which in a few left the potential's cell as it was.", "A label such as Na1 counts that element's sites, in the structure's order.", "Our list of phases has no other structure of this formula, so none was compared.", "The gap in r²SCAN is typically 20 to 30% too narrow, by our tests."], "structure": {"cell": {"a": 11.573, "b": 6.745, "c": 7.304, "beta": 103.67}, "sites": [["Na", "2a", 0, 0, 0], ["Na", "2c", 0, 0, 0.5], ["Ba", "4i", 0.3354, 0, 0.2721], ["B", "4i", 0.3324, 0, 0.748], ["S", "4i", 0.1958, 0, 0.8308], ["S", "8j", 0.1, 0.2692, 0.2994]], "relaxed_in": "r²SCAN", "before_relaxation": {"source": "a calculated one from the Open Quantum Materials Database", "space_group": "C2/m", "cell": {"a": 11.641, "b": 6.775, "c": 7.389, "beta": 103.7}, "sites": [["Na", "2a", 0, 0, 0], ["Na", "2c", 0, 0, 0.5], ["Ba", "4i", 0.3351, 0, 0.2725], ["B", "4i", 0.3322, 0, 0.7471], ["S", "4i", 0.1968, 0, 0.8314], ["S", "8j", 0.1008, 0.2695, 0.3007]]}}, "values": {"formation_energy_eV_per_atom": -1.483, "energy_above_hull_meV_per_atom": 0, "cohesive_energy_eV_per_atom": 4.51, "band_gap_eV": 2.6, "gap_is_direct": false, "least_direct_gap_eV": 2.86, "density_g_per_cm3": 3.2, "volume_Å3_per_atom": 23.09, "magnetic_order": "none", "dimensions_of_bonding": 3, "is_polar": false, "nearest_neighbours_Å": {"B–S": 1.81, "Na–S": 2.75, "Ba–S": 3.25}, "neighbours": {"Na1": "6 S (2 at 2.83 and 4 at 2.87 Å) [NaS₆ octahedron, angles 79 to 101°]", "Na2": "6 S (4 at 2.75 and 2 at 2.90 Å) [NaS₆ octahedron, angles 82 to 98°]", "Ba": "9 S at 3.25 to 3.46 Å", "B": "3 S (2 at 1.81 and 1 at 1.82 Å)", "S1": "1 B at 1.82 Å, 2 Na at 2.83 and 2.90 Å and 3 Ba (1 at 3.25 and 2 at 3.46 Å)", "S2": "1 B at 1.81 Å, 2 Na at 2.75 and 2.87 Å and 3 Ba (1 at 3.32, 1 at 3.40 and 1 at 3.42 Å)"}, "shortest_distances_of_other_pairs_Å": {"Ba–B": 3.48, "Na–Na": 3.65, "Na–Ba": 3.92}, "lowest_mixture_of_other_formulas": [{"formula": "Ba7B4S13", "space_group": "C2/c", "share_of_atoms": 0.571, "formation_energy_eV_per_atom": -1.745, "structure_is_from": "the Materials Project"}, {"formula": "Na3BS3", "space_group": "C2/c", "share_of_atoms": 0.361, "formation_energy_eV_per_atom": -1.13, "structure_is_from": "the Materials Project"}, {"formula": "Na3B5S9", "space_group": "I4_1/acd", "share_of_atoms": 0.068, "formation_energy_eV_per_atom": -0.824, "structure_is_from": "the Materials Project"}], "energy_above_that_mixture_meV_per_atom": -22}, "notes_on_the_results": {"notes": ["Through its 6 S, Na1 shares faces with 2 Na and 2 Ba, edges with 4 Ba, and corners with 4 Ba and 6 B. Through its 6 S, Na2 shares faces with 2 Na and 4 Ba, edges with 2 Ba, and corners with 2 Ba and 6 B. Through its 9 S, Ba shares faces with 3 Na and 1 Ba, edges with 3 Na, 4 Ba and 4 B, and corners with 3 Na, 6 Ba and 1 B. Through its 3 S, B shares edges with 4 Ba, and corners with 6 Na and 1 Ba.", "The formation energy is relative to bcc Na, bcc Ba, α-rhombohedral B and orthorhombic S₈.", "The relaxed crystal is itself among the listed phases, one from OQMD.", "No moments survive from a start with parallel spins.", "The band gap is indirect, from Γ to the zone-boundary point k = (1, 0, −0.5). The least direct gap lies at a point near k = (0.22, 0, −0.4). Here k is in the reciprocal axes of the conventional cell."]}, "run_times": {"relaxation_and_ground_state": ["The learned potential PET-MAD, first guess at the structure, which DFT may not use (12 atoms): 13 s on 4 vCPUs (AMD EPYC).", "r²SCAN single point, 2 runs (12 atoms): 9 s (144 k-points) and 12 s (36 k-points, spin-polarised) on 4 vCPUs (AMD EPYC).", "r²SCAN relaxation (12 atoms, 36 k-points, 5 steps): 16 s on 4 vCPUs (AMD EPYC).", "r²SCAN single point with band energies (12 atoms, 36 k-points, bands at 76 k-points): 7 s on 16 vCPUs (AMD EPYC).", "r²SCAN single point with band energies (12 atoms, 36 k-points, bands at 32 k-points): 13 s on 4 vCPUs (AMD EPYC).", "Together these used 6.1 vCPU-minutes."]}}